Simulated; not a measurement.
{"formula": "Tl2Mn2ZrSe4", "space_group": "C2/m", "property": "magnetic ground state among collinear orders", "method": {"name": "r²SCAN", "program": "dft", "known_error": "On metals of V to Ni other than oxides and halides in our tests, it told rightly whether a magnet has a net moment or is an antiferromagnet in 82 of 96, made strong magnets' net moments 14% too large on average, and gave moments to 13 of 22 that have no magnetic order. Its competing phases and elements may have used any of our builds. Put on one zero, their energies agreed within 0.13 meV per atom in nine of ten, but about one magnetic run in fifty ended in another state."}, "notes": ["The moments are spins alone, and a site's is that within a sphere whose radius is about 0.4 of its atom's shortest bond.", "The values with spin–orbit coupling rest on a further run, with no atom moved and the spins started along c. All the others leave it out.", "Plain r²SCAN's moments in the antiferromagnetic metals that we tested were about right where the measured ones are large, but 1 to 2 μB too high where those are about 2 μB or less. Plain r²SCAN also gives moments, small or large, to many metals that have no magnetic order."], "caution": "Some of these results are doubtful; see the notes after them.", "structure": {"cell": {"a": 14.588, "b": 3.973, "c": 8.003, "beta": 106.27}, "sites": [["Tl", "4i", 0.1303, 0, 0.5467], ["Mn", "4i", 0.3302, 0, 0.0236], ["Zr", "2a", 0, 0, 0], ["Se", "4i", 0.1989, 0, 0.177], ["Se", "4i", 0.4881, 0, 0.2383]], "relaxed_in": "r²SCAN", "starting_structure": "a calculated one from the Alexandria database"}, "values": {"magnetic_order": "antiferromagnetic", "kind_of_order_is_decided_in_this_method": true, "net_moment_μB_per_formula_unit": 0.0, "site_moments_μB": {"Mn": [3.89, -3.89], "Zr": [0.65, -0.65]}, "with_spin_orbit": {"sizes_of_spin_moments_μB": {"Mn": 3.9, "Zr": 0.62}}, "without_it_on_the_same_k_points": {"sizes_of_spin_moments_μB": {"Mn": 3.89, "Zr": 0.66}}, "list_of_orders": [{"order": "the ground state's order (spins opposed in all of the Mn–Mn pairs at 3.10 Å, none at 5.08 Å and none at 7.64 Å)", "energy_meV_per_magnetic_atom": -74}, {"order": "spins opposed in all of the Mn–Mn pairs at 3.10 Å, none at 5.08 Å and all at 7.64 Å", "energy_meV_per_magnetic_atom": -74}, {"order": "spins opposed in half of the Mn–Mn pairs at 3.10 Å, all at 5.08 Å and none at 7.64 Å (no moment on Zr)", "energy_meV_per_magnetic_atom": -31}, {"order": "spins opposed in half of the Mn–Mn pairs at 3.10 Å, all at 5.08 Å and all at 7.64 Å (no moment on Zr)", "energy_meV_per_magnetic_atom": -29}, {"order": "parallel spins on Mn with Zr opposed", "energy_meV_per_magnetic_atom": 0}]}, "ground_state": {"method": "r²SCAN", "program": "dft", "energy_above_hull_meV_per_atom": 57}, "notes_on_the_results": {"notes": ["By their coarse meshes of k-points, the list's energies can be several meV off.", "Spins are opposed in all of the Mn–Mn pairs at 3.01 Å and in all of the Mn–Zr pairs at 3.22 Å. The spins form alternating (100) layers, 2.4 Å apart.", "This is the lowest state found from 13 collinear starts. The list's distances and energies, per Mn or Zr atom, are from rougher runs with fewer k-points, on the structure relaxed from parallel spins. With the two compared states relaxed and with the full k-points, this state lies 86 meV per Mn or Zr atom below the state whose large Mn spins are parallel. The list leaves out further states, from −1.9 up.", "The ground state's bands, in r²SCAN, touch or overlap only slightly, and that functional can close a real gap.", "Spin–orbit coupling takes the ground state's density of states at the Fermi level from 0.11 to 0.20 per eV per atom."]}}